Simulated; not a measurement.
{"formula": "BaMoO3", "space_group": "Pm-3m", "property": "relaxed structure and formation energy", "method": {"name": "r²SCAN", "program": "dft", "known_error": "On oxides and halides in our tests, it missed measured formation enthalpies by 0.07 eV per atom and volumes by 1% on average."}, "notes": ["A learned potential took the relaxation's first steps, and DFT finished it. No distortion of lower symmetry was looked for, except any that an order of spins or orbitals brings, so the crystal may be unstable against one.", "The hull is built from a list of measured and predicted phases of these elements, in the same method. Most of those were relaxed by a learned potential and then loosely by DFT, which in a few left the potential's cell as it was.", "In our tests the cohesive energies of 22 transition metals missed by 0.4 eV per atom on average, and a compound carries its elements' errors in proportion.", "The states at the Fermi level are averaged over about 0.1 eV.", "The formation energy is relative to bcc Ba, bcc Mo and O₂ molecules.", "Our list of phases has no other structure of this formula, so none was compared.", "The relaxed crystal is itself among the listed phases, one from the Materials Project.", "Without a U, r²SCAN can turn an insulating oxide or halide with moments into a metal.", "r²SCAN can give a metal moments that are too large, or that the real one lacks, and can choose the wrong order."], "values": {"formation_energy_eV_per_atom": -2.642, "energy_above_hull_meV_per_atom": 0, "cohesive_energy_eV_per_atom": 5.88, "band_gap_eV": 0.0, "states_at_fermi_level_per_eV_per_atom": 0.31, "unenhanced_sommerfeld_coefficient_mJ_per_K2_per_mol_of_atoms": 0.73, "density_g_per_cm3": 7.01, "volume_Å3_per_atom": 13.33, "magnetic_order": "antiferromagnetic", "kind_of_order_is_decided_in_this_method": true, "net_moment_μB_per_formula_unit": 0.0, "dimensions_of_bonding": 3, "is_polar": false, "nearest_neighbours_Å": {"Mo–O": 2.03, "Ba–O": 2.87}, "neighbours": {"Ba": "12 O at 2.87 Å [BaO₁₂ cuboctahedron]", "Mo": "6 O at 2.03 Å [MoO₆ octahedron]", "O": "2 Mo at 2.03 Å (180° apart) and 4 Ba at 2.87 Å"}, "shortest_distances_of_other_pairs_Å": {"Ba–Mo": 3.51}, "lowest_mixture_of_other_formulas": [{"formula": "Ba4Mo3O10", "space_group": "I4/mmm", "share_of_atoms": 0.567, "formation_energy_eV_per_atom": -2.67, "structure_is_from": "Alexandria"}, {"formula": "BaMoO4", "space_group": "I4_1/a", "share_of_atoms": 0.4, "formation_energy_eV_per_atom": -2.761, "structure_is_from": "the Materials Project"}, {"formula": "Mo", "share_of_atoms": 0.033}], "energy_above_that_mixture_meV_per_atom": -24}, "measured": ["The measured enthalpy of formation is −2.543 ± 0.031 eV per atom, at 298 K, by bomb calorimetry and emf, taken here to be of the form with space group Pm-3m (assessed by Smith et al., Journal of the European Ceramic Society, 2021).", "Measurements find no magnetic order (quoted by Bakradze and Kuzmin, Materials, 2022).", "The measured heat capacity is 20.68 ± 0.62 J/(K·mol of atoms), at 298 K, by thermal-relaxation calorimetry (Smith et al., Journal of the European Ceramic Society, 2021).", "The measured standard entropy is 22.26 ± 0.56 J/(K·mol of atoms), at 298 K, from the low-temperature heat capacity (Smith et al., Journal of the European Ceramic Society, 2021).", "The measured mean linear thermal expansion is 9.47 × 10⁻⁶/K, from 298 to 873 K (quoted by Kauric et al., Inorganic Chemistry, 2020).", "A measured enthalpy of formation is usually for about 298 K, and from the elements in their standard states. It includes zero-point motion and the heat that the compound and its elements take up from 0 K, which a calculated formation energy leaves out.", "Measured: density 7.079 g/cm³ (perovskite type, X-ray cell volume).", "Measured: density 7.08 g/cm³ (cubic perovskite, theoretical density).", "Measured: formation enthalpy -1234 kJ/mol.", "Measured: formation enthalpy -1228 kJ/mol, or -2.546 eV/atom (cubic perovskite, powder, 298.15 K, oxygen bomb calorimetry)."], "structure": {"cell": {"a": 4.054}, "sites": [["Ba", "1a", 0, 0, 0], ["Mo", "1b", 0.5, 0.5, 0.5], ["O", "3c", 0, 0.5, 0.5]], "relaxed_in": "r²SCAN", "before_relaxation": {"source": "a calculated one from the Materials Project", "space_group": "Pm-3m", "cell": {"a": 4.048}, "sites": [["Ba", "1a", 0, 0, 0], ["Mo", "1b", 0.5, 0.5, 0.5], ["O", "3c", 0, 0.5, 0.5]]}}, "notes_on_the_results": {"notes": ["In its magnetic order, a distortion strains the crystal by up to 1.1%, which is averaged out in the structure that is given. Before that averaging, Mo has 6 O (2 at 2.00 and 4 at 2.04 Å)."]}, "run_times": {"relaxation_and_ground_state": ["r²SCAN single point, 22 runs: from 3 s (5 atoms, 500 k-points, light settings) to 96 s (5 atoms, 1,372 k-points, spin-polarised) on 4 vCPUs, summing to 8.1 min.", "r²SCAN relaxation (5 atoms, 9×9×9 k-mesh, spin-polarised, 3 steps): 20 s on 4 vCPUs (Intel Xeon).", "r²SCAN relaxation (10 atoms, 300 k-points, spin-polarised, 5 steps): 17 s on 16 vCPUs (AMD EPYC).", "r²SCAN single point with band energies (10 atoms, 648 k-points, bands at 176 k-points, spin-polarised): 20 s on 16 vCPUs (AMD EPYC).", "Together these used 44 vCPU-minutes."]}}